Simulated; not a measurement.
{"formula": "Be3(PO4)2·2H2O", "space_group": "C2/c", "property": "lattice thermal conductivity", "of": {"temperature_K": 300}, "method": {"name": "the phonons' Boltzmann equation with three-phonon, four-phonon and isotope scattering, and wave-like tunnelling between branches, on forces from r²SCAN", "program": "The DFT code, phono3py 4.13 and FourPhonon 1.3, with our own scripts for the force constants", "known_error": "In our tests near 300 K, some in PBEsol, crystals that were too anharmonic for this method or had imaginary modes came out at 0.3 to 4 times the measured value."}, "notes": ["An element's sites are numbered in the order in which the structure lists them.", "Wavevectors q are in the reciprocal axes of the conventional cell.", "The remaining notes are on the crystal's structure and ground state.", "The gap in r²SCAN is typically 20 to 30% too narrow, by our tests."], "caution": "Some of these results are doubtful; see the notes after them.", "structure": {"cell": {"a": 15.95, "b": 4.57, "c": 9.531, "beta": 94.36}, "sites": [["Be", "4e", 0, 0.1941, 0.25], ["Be", "8f", 0.2479, 0.0498, 0.1575], ["H", "8f", 0.0651, 0.3904, 0.6878], ["H", "8f", 0.0916, 0.3403, 0.0945], ["P", "8f", 0.1551, 0.0464, 0.3965], ["O", "8f", 0.0462, 0.4254, 0.1458], ["O", "8f", 0.0663, 0.0158, 0.8336], ["O", "8f", 0.1668, 0.0782, 0.0456], ["O", "8f", 0.1757, 0.3706, 0.3941], ["O", "8f", 0.219, 0.1123, 0.8026]], "relaxed_in": "r²SCAN", "starting_structure": "a measured one from the Crystallography Open Database"}, "values": {"conductivity_W_per_m_K": null}, "ground_state": {"method": "r²SCAN", "program": "dft", "energy_above_hull_meV_per_atom": 0, "magnetic_order": "none"}, "notes_on_the_results": {"notes": ["The conductivity isn't settled, since the calculation gives its phonons a mean width of 23.0% of their frequencies, counting none as over 100%, which is too wide for the method, whose limit is 8%. That width may be the method's error, since the crystal has stiff bonds, with phonons up to 3684 cm⁻¹, and where such bonds swing, as in a molecular ion, this method can overstate four-phonon scattering. Without four-phonon scattering, whose calculated rates are unsure once they are so high, the mean width would be 2.6%. The fitted force constants give no imaginary phonon.", "The solution itself came to 2.06 W/(m K), as a mean over directions. That and the figures below may be far off, and count as no values. In our tests, crystals that were too anharmonic mostly came out at 0.4 to 0.9 times their measured conductivities, but CuI at 4 times. The force constants were fitted to the forces in 70 randomly displaced supercells, with Born charges found by perturbation theory with r²SCAN.", "By direction, the solution came to 2.18 W/(m K) along a, 1.93 along b and 2.02 along c, and its principal values are 1.84, 1.93 and 2.40. The lowest lies 35° from c. These values by direction aren't settled, since the mesh of phonons is too coarse for them.", "The heat capacity is 2.38 MJ/(m³ K). In displacements as large as classical thermal motion's, the cubic forces are 14% of the harmonic ones. The strongest bonds set that figure, which says little of a loosely held atom. Over all the modes, most of which carry little heat, the phonons' widths are on average 23.0% of their frequencies, and would be 2.6% without four-phonon scattering. Four-phonon collisions make 52% of the scattering of those that carry the heat.", "Half of the heat is carried by phonons below 69 cm⁻¹, and nine tenths below 250, in a spectrum that reaches 3684 and whose widest gap runs from 1649 to 3369. Half is carried by free paths of over 9.9 nm, in modes that hold 0.48% of the heat capacity. Half is carried by phonons that are faster than 3.3 km/s, and half by those that live longer than 2.7 ps. These medians follow whichever modes still carry the heat, so more scattering can raise them.", "By frequency, in steps of 50 cm⁻¹ from zero, the shares of the heat are 29, 36, 13, 6, 5, 2, 2, 1, 0 and 0%, with 5% above 500. By branch, counted from the lowest at each wavevector, the first 6 carry 19, 28, 9, 11, 4 and 2%, and the other 108 together 29%.", "These are the 8 modes with the largest shares of the heat on this mesh of 126 wavevectors, each with its number of equivalent wavevectors, its frequency, speed and lifetime, and their joint share: branch 2 at q = (1/3, 0, 0), ×2, 26 cm⁻¹, 3.9 km/s, 24 ps, 8.1%; branch 3 at q = (1/3, 0, 0), ×2, 56 cm⁻¹, 8.7 km/s, 3.4 ps, 5.7%; branch 1 at q = (1/3, 0, 0), ×2, 20 cm⁻¹, 3.2 km/s, 18 ps, 4.0%; branch 2 at q = (1/3, 0, −1/3), ×2, 50 cm⁻¹, 4.0 km/s, 6.3 ps, 4.0%; branch 4 at q = (1/3, 1/7, 0), ×4, 79 cm⁻¹, 4.7 km/s, 2.8 ps, 3.9%; branch 2 at q = (0, 0, 1/3), ×2, 53 cm⁻¹, 3.8 km/s, 5.5 ps, 3.8%; branch 2 at q = (1/3, 0, 1/3), ×2, 58 cm⁻¹, 3.4 km/s, 7.5 ps, 3.0%; branch 1 at q = (0, 1/7, 0), ×2, 30 cm⁻¹, 3.1 km/s, 7.2 ps, 2.7%. The modes nearest Γ also stand for the longer waves that the mesh misses, so their shares, and those of the lowest frequencies, depend on the mesh. The four-phonon rates are sampled at random, so the lifetime and share of a mode that is scattered mostly that way can be far off.", "It would be 109% higher without four-phonon scattering, the same with one isotope of each element, and the same by relaxation times. The rise without four-phonon scattering is more than those collisions' share suggests, partly since it rests on modes with little other scattering, which are sampled coarsely. Tunnelling between modes gives 54% of it, or 1.1 W/(m K), which is left out of the shares of the heat above. Our own correction for the longest sound waves, which phono3py's mesh samples poorly, gives 7% of the conductivity. In grains of 100 nm, whose walls scatter every phonon, it is 1.92 W/(m K), or 93% as much. That includes 1.1 W/(m K) of tunnelling, which was calculated again with the walls' scattering added to the modes' widths. Of the heat in those grains, tunnelling aside, half is carried below 78 cm⁻¹ and nine tenths below 285, and the lowest three branches carry 49%. Tunnelling isn't calculated again for the mean values without four-phonon scattering and with one isotope of each element, but is held at 1.1 W/(m K).", "By the fitted force constants, the lowest optical mode at Γ is 64 cm⁻¹, with 73% of its kinetic energy on O (33% on O2 and 15% on O1) and 16% on P; and the lowest mode of the waves that double the cell, at the zone-boundary point q = (1, 0, 0), is 56 cm⁻¹, moving the atoms mostly along b, with 62% of its kinetic energy on O (17% on O3 and 16% on O5) and 27% on P. A mode can be low because its atoms are heavy, so these shares needn't show which atom is held most loosely.", "At 300 K its phonons are strongly damped. Heat then also shifts their frequencies, which is left out, and can change the value by a third or more. The widths and the four-phonon share may be too high, and the conductivity too low, since the crystal has stiff bonds, with phonons up to 3684 cm⁻¹, and where such bonds swing, as in a molecular ion, this method can overstate four-phonon scattering. Hydrogen's zero-point motion is large, and its effect on the force constants is left out. In our test, r²SCAN gave LiH 1.5 times its measured conductivity, and NaH 3 times a pressed pellet's.", "A separate calculation of its harmonic spectrum, by frozen waves, found no imaginary mode at its own wavevectors."]}, "run_times": {"this_property": ["Drawing of randomly displaced supercells: 7 s on 4 vCPUs (AMD EPYC).", "r²SCAN single point, 74 runs: from 5 s (114 atoms, 3 k-points) to 23 s (190 atoms, 2 k-points) on 16 vCPUs, summing to 15 min.", "r²SCAN DFPT permittivity and Born charges with their ground state (38 atoms, 30 k-points, further k-points of its own for the field's response): 17 s on 16 vCPUs (AMD EPYC).", "phono3py and FourPhonon, phonon Boltzmann transport with three-phonon scattering and randomly sampled four-phonon processes, after a fit of force constants to given forces (38 atoms, 126 three-phonon q-points): 14 min on 16 vCPUs (Intel Xeon).", "Together these used 7.8 vCPU-hours."]}}